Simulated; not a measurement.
{"formula": "K3Lu(BO3)2", "space_group": "Pnnm", "property": "band gap", "method": {"name": "HSE06, without phonons or spin–orbit coupling, but for the values that name the coupling", "program": "dft", "known_error": "In our tests on crystals other than halides to which it gave 4 to 6 eV, HSE06 missed 14 measured band gaps by 0.4 eV on average, nearly always too narrow, and 28 edges of absorption by as much, either way."}, "values": {"band_gap_eV": 4.9, "gap_type": "direct", "valence_top_at": "Γ", "conduction_bottom_at": "Γ", "least_direct_gap_eV": 4.9, "band_gap_with_spin_orbit_eV": 4.91}, "structure": {"cell": {"a": 6.749, "b": 9.26, "c": 5.483}, "sites": [["K", "2a", 0, 0, 0], ["K", "4g", 0.2273, 0.3326, 0], ["Lu", "2d", 0, 0.5, 0.5], ["B", "4g", 0.2347, 0.6666, 0], ["O", "4g", 0.3095, 0.8057, 0], ["O", "8h", 0.1962, 0.597, 0.2183]], "relaxed_in": "r²SCAN", "starting_structure": "a calculated one from the Alexandria database"}, "ground_state": {"method": "r²SCAN", "program": "dft", "energy_above_hull_meV_per_atom": 0, "band_gap_eV": 3.77, "magnetic_order": "none"}, "notes_on_the_results": {"notes": ["The gap with spin–orbit coupling is HSE06's, plus the 0.01 eV that the coupling adds to the gap in r²SCAN on this structure."]}, "run_times": {"this_property": ["HSE06 single point with band energies (24 atoms, 18 k-points, bands at 6 k-points): 25 s on 16 vCPUs (Intel Xeon).", "r²SCAN+SOC single point with band energies (24 atoms, 36 k-points, with a search for the band edges over many further k-points): 23 s on 16 vCPUs (Intel Xeon).", "Together these used 13 vCPU-minutes.", "Of these, the runs added for a study of the band edges with spin–orbit coupling (methods run: r²SCAN+SOC) used 6.1 vCPU-minutes.", "A calculation may also rest on runs that weren't added for it."]}}